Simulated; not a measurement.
{"formula": "WMoRuRh", "space_group": "Pmmm", "property": "orbital make-up of the electronic states", "method": {"name": "r²SCAN, with Löwdin's projections of the states", "program": "our DFT code", "known_error": "In our tests on 61 crystals, our DFT code and VASP agreed within 0.05 eV on a centre and 1 point on a share nine times in ten, but another choice of orbitals often changes a share by 10 to 60% of itself, and typically moves a centre by 0.1 eV, or by 0.3 for an early metal's d and 0.7 for a metal's p."}, "notes": ["Our DFT code projects the states on free atoms' orbitals, made orthogonal by Löwdin's method, and our own script averages over energy, so counts and shares are approximate.", "A shell's centre is the mean energy of the middle 80% of its filled states, over all its element's atoms, and its marks are the means around their 10% and 90% points. Its count includes its share of the bonds, so a formally empty shell has one too.", "Energies are from the Fermi level, and states are counted down to −12 eV, or −17 for W 5d and Mo 4d. A shell may have gaps between its marks, so its centre is a mean and needn't be a level. Weight in a distant band can pull a mark far out, and the centre too.", "Densities of states are of both spins, and are converged to about 5%, except beside narrow peaks and in dips. Those at the Fermi level are averaged over about 0.1 eV, so beside a steep edge they take in its tail.", "The rest of the states lies in shells that aren't named, such as most elements' outer s, or in no orbital, as between the atoms. Most metals' empty p shells aren't projected on, so their neighbours' counts and shares take in part of that weight.", "These states are calculated without spin–orbit coupling, which would split W 5d."], "values": {"filled_shells": {"W 5d": {"electrons_per_atom": 4.8, "centre_eV": -2.87, "lower_mark_eV": -5.2, "upper_mark_eV": -0.6}, "Mo 4d": {"electrons_per_atom": 5.2, "centre_eV": -2.76, "lower_mark_eV": -5.2, "upper_mark_eV": -0.5}, "Ru 4d": {"electrons_per_atom": 7.2, "centre_eV": -2.76, "lower_mark_eV": -5.1, "upper_mark_eV": -0.7}, "Rh 4d": {"electrons_per_atom": 8.1, "centre_eV": -3.17, "lower_mark_eV": -5.2, "upper_mark_eV": -0.9}}, "states_at_the_fermi_level_per_eV_per_atom": 0.69, "mean_states_per_eV_per_atom_in_ranges_from_the_fermi_level": {"−1.5 to 0 eV": 1.13, "−0.3 to 0 eV": 0.88, "0 to 0.3 eV": 0.59, "0 to 1.5 eV": 0.69}, "shares_at_the_fermi_level_percent": {"Mo 4d": 27, "Ru 4d": 26, "W 5d": 21, "Rh 4d": 16, "the rest": 11}, "states_at_the_fermi_level_per_eV_per_atom_of_its_element": {"W 5d": 0.58, "Mo 4d": 0.74, "Ru 4d": 0.71, "Rh 4d": 0.44}}, "structure": {"cell": {"a": 3.827, "b": 3.903, "c": 3.909}, "sites": [["W", "1a", 0, 0, 0], ["Mo", "1g", 0, 0.5, 0.5], ["Ru", "1d", 0.5, 0, 0.5], ["Rh", "1f", 0.5, 0.5, 0]], "relaxed_in": "r²SCAN", "starting_structure": "a calculated one from the Alexandria database"}, "ground_state": {"method": "r²SCAN", "program": "our DFT code", "energy_above_hull_meV_per_atom": 82, "magnetic_order": "none"}, "notes_on_the_results": {"notes": ["Within 1.5 eV of the Fermi level the density of states, per eV and atom and averaged over about 0.1 eV, is highest (1.37) at −1.45 eV. Within 1.5 eV of the Fermi level it is lowest (0.51) at +0.55 eV."]}, "run_times": {"this_property": ["Our DFT code, r²SCAN single point with density of states (4 atoms, 9×9×9 k-mesh, 17×17×17 k-mesh for the density of states): 35 s on 4 vCPUs (AMD EPYC)."]}}